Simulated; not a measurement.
{"material": "amorphous Tb₀.₇La₀.₃O₁.₅ on GaN", "family": "amorphous insulators on GaN and silicon carbide", "design": {"channel": "GaN", "host": "Tb", "guest": "La", "share": 0.3, "nitrogen": 0}, "what": "one periodic stack of amorphous Tb₀.₇La₀.₃O₁.₅ and GaN(0001), with two interfaces", "formula": "Ga120La12Tb28H18N120O69", "method": "Quenched from the melt with the learned potential PET-MAD, and partly relaxed in r²SCAN (our DFT code) with the channel's inner planes held. The barriers use this stack's line-up, HSE06 edges for the channel, and dielectric-dependent PBE0 edges for the vibrating glass. The channel is two mirrored halves, whose backs are capped with hydrogen and face each other across a gap.", "check_against_measurements": {"summary": "Barriers for holes were compared with 18 photoemission values from three groups, mostly of simple oxides on GaN. A change of insulator within one group's values was 0.63 eV off, against 1.03 eV for predicting no change, but among the metal oxides alone it was hardly better than predicting no change. Barriers for electrons failed the same check (1.6 eV off, no better than no change), and oxynitrides, the interface's own dipole and the other properties are unchecked.", "properties": {"barrier for holes": {"bar": "missed, with an error in a change of 0.63 eV, where 0.5 was allowed and predicting no change gives 1.03", "least_change_taken_as_resolved": "0.65 eV"}}, "failed": {"barrier for electrons": "an error in a change of 1.63 eV, against a bar of 0.50 and 1.60 for predicting no change"}}, "known_limit": "Against 12 measured cases on GaN and SiC, ten of this method's conduction edges were within about 0.8 eV, as often high as low. MgO's was about 3 eV too low, and that of an oxide of Al and Ti 1.5 eV too high. So a change in the barrier for electrons between insulators was no better than predicting none. Where our DFT code holds a lanthanide's 4f shell in the core, it uses pslibrary's PAW files with an added f projector. That projector was set by agreement with VASP, so a repeat in VASP isn't wholly independent.", "caveats": ["The learned potential treated Tb as Y. DFT has Tb with its 4f shell in the core, so the edges leave out any 4f levels.", "By our own rule, a cell is partly crystallised if its cations' strongest Bragg peak is over half a perfect crystal's. Glassy ones have 0.15 to 0.4 of it, and some lie between.", "The hybrid's gaps of these glasses can miss those of real films by about 2 eV either way. Silica's is 9.9 eV against a measured 8.9 (Afanas'ev and Stesmans, 2000), and MgO's barriers on GaN are 2.3 eV for holes and 0.1 for electrons, against a measured 1.2 and 2.8 (Supardan and colleagues, 2019)."], "quench_ps": 13.8, "partly_crystallised": false, "strongest_bragg_peak_of_the_cations": 0.473, "barriers_ev": {"electrons": 2.012, "holes": 0.183}, "r2scan_gap_at_one_k_point_ev": 1.589, "largest_force_left_ev_angstrom": 0.128, "structure_from_learned_potential": {"lattice_angstrom": [[9.567, 5.524, 0.0], [-9.567, 5.524, 0.0], [0.0, 0.0, 48.443]], "sites_fractional": [["Ga", 0.0033, 0.5026, 0.5807], ["Ga", 0.1697, 0.8322, 0.5836], ["Ga", 0.0042, 0.9996, 0.5807], ["Ga", 0.1746, 0.3376, 0.5774], ["Ga", 0.3369, 0.6674, 0.5793], ["Ga", 0.3399, 0.1722, 0.582], ["Ga", 0.5042, 0.5025, 0.5767], ["Ga", 0.6709, 0.842, 0.5798], ["Ga", 0.5018, 0.0005, 0.5707], ["Ga", 0.6738, 0.336, 0.5785], ["Ga", 0.8348, 0.6673, 0.5821], ["Ga", 0.8405, 0.169, 0.5706], ["N", 0.1699, 0.6694, 0.567], ["N", 0.3346, 0.0022, 0.5674], ["N", 0.1712, 0.1656, 0.5666], ["N", 0.3387, 0.5047, 0.5642], ["N", 0.503, 0.8348, 0.5648], ["N", 0.5046, 0.3321, 0.5656], ["N", 0.673, 0.6757, 0.5663], ["N", 0.8395, 0.0017, 0.5654], ["N", 0.6712, 0.1667, 0.5644], ["N", 0.8379, 0.503, 0.5662], ["N", 0.0053, 0.8339, 0.5676], ["N", 0.005, 0.3369, 0.5649], ["Ga", 0.167, 0.6678, 0.5265], ["Ga", 0.3296, 0.9998, 0.5256], ["Ga", 0.1671, 0.1658, 0.5262], ["Ga", 0.3344, 0.5011, 0.5248], ["Ga", 0.5001, 0.8307, 0.5244], ["Ga", 0.4997, 0.3325, 0.5256], ["Ga", 0.6686, 0.6679, 0.526], ["Ga", 0.8343, 0.9975, 0.5246], ["Ga", 0.6672, 0.1685, 0.5233], ["Ga", 0.8348, 0.5018, 0.5261], ["Ga", 0.0005, 0.8325, 0.527], ["Ga", 0.0032, 0.3368, 0.5244], ["N", 0.0, 0.5, 0.5124], ["N", 0.1667, 0.8333, 0.5124], ["N", 0.0, 0.0, 0.5124], ["N", 0.1667, 0.3333, 0.5124], ["N", 0.3333, 0.6667, 0.5124], ["N", 0.3333, 0.1667, 0.5124], ["N", 0.5, 0.5, 0.5124], ["N", 0.6667, 0.8333, 0.5124], ["N", 0.5, 0.0, 0.5124], ["N", 0.6667, 0.3333, 0.5124], ["N", 0.8333, 0.6667, 0.5124], ["N", 0.8333, 0.1667, 0.5124], ["Ga", 0.0, 0.5, 0.472], ["Ga", 0.1667, 0.8333, 0.472], ["Ga", 0.0, 0.0, 0.472], ["Ga", 0.1667, 0.3333, 0.472], ["Ga", 0.3333, 0.6667, 0.472], ["Ga", 0.3333, 0.1667, 0.472], ["Ga", 0.5, 0.5, 0.472], ["Ga", 0.6667, 0.8333, 0.472], ["Ga", 0.5, 0.0, 0.472], ["Ga", 0.6667, 0.3333, 0.472], ["Ga", 0.8333, 0.6667, 0.472], ["Ga", 0.8333, 0.1667, 0.472], ["N", 0.1667, 0.6667, 0.4587], ["N", 0.3333, 1.0, 0.4587], ["N", 0.1667, 0.1667, 0.4587], ["N", 0.3333, 0.5, 0.4587], ["N", 0.5, 0.8333, 0.4587], ["N", 0.5, 0.3333, 0.4587], ["N", 0.6667, 0.6667, 0.4587], ["N", 0.8333, 1.0, 0.4587], ["N", 0.6667, 0.1667, 0.4587], ["N", 0.8333, 0.5, 0.4587], ["N", 0.0, 0.8333, 0.4587], ["N", 1.0, 0.3333, 0.4587], ["Ga", 0.1667, 0.6667, 0.4184], ["Ga", 0.3333, 1.0, 0.4184], ["Ga", 0.1667, 0.1667, 0.4184], ["Ga", 0.3333, 0.5, 0.4184], ["Ga", 0.5, 0.8333, 0.4184], ["Ga", 0.5, 0.3333, 0.4184], ["Ga", 0.6667, 0.6667, 0.4184], ["Ga", 0.8333, 1.0, 0.4184], ["Ga", 0.6667, 0.1667, 0.4184], ["Ga", 0.8333, 0.5, 0.4184], ["Ga", 0.0, 0.8333, 0.4184], ["Ga", 1.0, 0.3333, 0.4184], ["N", 0.0, 0.5, 0.4051], ["N", 0.1667, 0.8333, 0.4051], ["N", 0.0, 0.0, 0.4051], ["N", 0.1667, 0.3333, 0.4051], ["N", 0.3333, 0.6667, 0.4051], ["N", 0.3333, 0.1667, 0.4051], ["N", 0.5, 0.5, 0.4051], ["N", 0.6667, 0.8333, 0.4051], ["N", 0.5, 0.0, 0.4051], ["N", 0.6667, 0.3333, 0.4051], ["N", 0.8333, 0.6667, 0.4051], ["N", 0.8333, 0.1667, 0.4051], ["Ga", 0.0, 0.5, 0.3647], ["Ga", 0.1667, 0.8333, 0.3647], ["Ga", 0.0, 0.0, 0.3647], ["Ga", 0.1667, 0.3333, 0.3647], ["Ga", 0.3333, 0.6667, 0.3647], ["Ga", 0.3333, 0.1667, 0.3647], ["Ga", 0.5, 0.5, 0.3647], ["Ga", 0.6667, 0.8333, 0.3647], ["Ga", 0.5, 0.0, 0.3647], ["Ga", 0.6667, 0.3333, 0.3647], ["Ga", 0.8333, 0.6667, 0.3647], ["Ga", 0.8333, 0.1667, 0.3647], ["N", 0.1667, 0.6667, 0.3515], ["N", 0.3333, 1.0, 0.3515], ["N", 0.1667, 0.1667, 0.3515], ["N", 0.3333, 0.5, 0.3515], ["N", 0.5, 0.8333, 0.3515], ["N", 0.5, 0.3333, 0.3515], ["N", 0.6667, 0.6667, 0.3515], ["N", 0.8333, 1.0, 0.3515], ["N", 0.6667, 0.1667, 0.3515], ["N", 0.8333, 0.5, 0.3515], ["N", 0.0, 0.8333, 0.3515], ["N", 1.0, 0.3333, 0.3515], ["H", 0.3333, 1.0, 0.3305], ["H", 0.1667, 0.1667, 0.3305], ["H", 0.3333, 0.5, 0.3305], ["H", 0.5, 0.8333, 0.3305], ["H", 0.6667, 0.6667, 0.3305], ["H", 0.6667, 0.1667, 0.3305], ["H", 0.8333, 0.5, 0.3305], ["H", 0.0, 0.8333, 0.3305], ["H", 1.0, 0.3333, 0.3305], ["Ga", 0.9996, 0.511, 0.9993], ["Ga", 0.1648, 0.8319, 0.0071], ["Ga", 0.0022, 0.0, 0.9977], ["Ga", 0.1651, 0.335, 0.0061], ["Ga", 0.3349, 0.6704, 0.9968], ["Ga", 0.3354, 0.1666, 0.9957], ["Ga", 0.4937, 0.4937, 0.9971], ["Ga", 0.6685, 0.8332, 0.9992], ["Ga", 0.5015, 0.9983, 0.0065], ["Ga", 0.6733, 0.3358, 0.9973], ["Ga", 0.8235, 0.6664, 0.9982], ["Ga", 0.8376, 0.1625, 0.0022], ["N", 0.1696, 0.6679, 0.0137], ["N", 0.3336, 0.0006, 0.0132], ["N", 0.1702, 0.1682, 0.0119], ["N", 0.3317, 0.5035, 0.0127], ["N", 0.5006, 0.832, 0.0136], ["N", 0.5014, 0.329, 0.0111], ["N", 0.6573, 0.662, 0.0131], ["N", 0.837, 0.9955, 0.0142], ["N", 0.6691, 0.1664, 0.013], ["N", 0.8312, 0.5033, 0.013], ["N", 0.9976, 0.8319, 0.0129], ["N", 0.0003, 0.3415, 0.0137], ["Ga", 0.1673, 0.6646, 0.0542], ["Ga", 0.3337, 0.0019, 0.0548], ["Ga", 0.1671, 0.1651, 0.0534], ["Ga", 0.3357, 0.5023, 0.0535], ["Ga", 0.5005, 0.8312, 0.054], ["Ga", 0.5008, 0.3335, 0.052], ["Ga", 0.6652, 0.6656, 0.0529], ["Ga", 0.8335, 0.9982, 0.0538], ["Ga", 0.6685, 0.169, 0.0542], ["Ga", 0.8326, 0.5007, 0.053], ["Ga", 0.9968, 0.8325, 0.0539], ["Ga", 0.9995, 0.3351, 0.0544], ["N", 0.0, 0.5, 0.0668], ["N", 0.1667, 0.8333, 0.0668], ["N", 0.0, 0.0, 0.0668], ["N", 0.1667, 0.3333, 0.0668], ["N", 0.3333, 0.6667, 0.0668], ["N", 0.3333, 0.1667, 0.0668], ["N", 0.5, 0.5, 0.0668], ["N", 0.6667, 0.8333, 0.0668], ["N", 0.5, 0.0, 0.0668], ["N", 0.6667, 0.3333, 0.0668], ["N", 0.8333, 0.6667, 0.0668], ["N", 0.8333, 0.1667, 0.0668], ["Ga", 0.0, 0.5, 0.1072], ["Ga", 0.1667, 0.8333, 0.1072], ["Ga", 0.0, 0.0, 0.1072], ["Ga", 0.1667, 0.3333, 0.1072], ["Ga", 0.3333, 0.6667, 0.1072], ["Ga", 0.3333, 0.1667, 0.1072], ["Ga", 0.5, 0.5, 0.1072], ["Ga", 0.6667, 0.8333, 0.1072], ["Ga", 0.5, 0.0, 0.1072], ["Ga", 0.6667, 0.3333, 0.1072], ["Ga", 0.8333, 0.6667, 0.1072], ["Ga", 0.8333, 0.1667, 0.1072], ["N", 0.1667, 0.6667, 0.1204], ["N", 0.3333, 1.0, 0.1204], ["N", 0.1667, 0.1667, 0.1204], ["N", 0.3333, 0.5, 0.1204], ["N", 0.5, 0.8333, 0.1204], ["N", 0.5, 0.3333, 0.1204], ["N", 0.6667, 0.6667, 0.1204], ["N", 0.8333, 1.0, 0.1204], ["N", 0.6667, 0.1667, 0.1204], ["N", 0.8333, 0.5, 0.1204], ["N", 0.0, 0.8333, 0.1204], ["N", 1.0, 0.3333, 0.1204], ["Ga", 0.1667, 0.6667, 0.1608], ["Ga", 0.3333, 1.0, 0.1608], ["Ga", 0.1667, 0.1667, 0.1608], ["Ga", 0.3333, 0.5, 0.1608], ["Ga", 0.5, 0.8333, 0.1608], ["Ga", 0.5, 0.3333, 0.1608], ["Ga", 0.6667, 0.6667, 0.1608], ["Ga", 0.8333, 1.0, 0.1608], ["Ga", 0.6667, 0.1667, 0.1608], ["Ga", 0.8333, 0.5, 0.1608], ["Ga", 0.0, 0.8333, 0.1608], ["Ga", 1.0, 0.3333, 0.1608], ["N", 0.0, 0.5, 0.1741], ["N", 0.1667, 0.8333, 0.1741], ["N", 0.0, 0.0, 0.1741], ["N", 0.1667, 0.3333, 0.1741], ["N", 0.3333, 0.6667, 0.1741], ["N", 0.3333, 0.1667, 0.1741], ["N", 0.5, 0.5, 0.1741], ["N", 0.6667, 0.8333, 0.1741], ["N", 0.5, 0.0, 0.1741], ["N", 0.6667, 0.3333, 0.1741], ["N", 0.8333, 0.6667, 0.1741], ["N", 0.8333, 0.1667, 0.1741], ["Ga", 0.0, 0.5, 0.2145], ["Ga", 0.1667, 0.8333, 0.2145], ["Ga", 0.0, 0.0, 0.2145], ["Ga", 0.1667, 0.3333, 0.2145], ["Ga", 0.3333, 0.6667, 0.2145], ["Ga", 0.3333, 0.1667, 0.2145], ["Ga", 0.5, 0.5, 0.2145], ["Ga", 0.6667, 0.8333, 0.2145], ["Ga", 0.5, 0.0, 0.2145], ["Ga", 0.6667, 0.3333, 0.2145], ["Ga", 0.8333, 0.6667, 0.2145], ["Ga", 0.8333, 0.1667, 0.2145], ["N", 0.1667, 0.6667, 0.2277], ["N", 0.3333, 1.0, 0.2277], ["N", 0.1667, 0.1667, 0.2277], ["N", 0.3333, 0.5, 0.2277], ["N", 0.5, 0.8333, 0.2277], ["N", 0.5, 0.3333, 0.2277], ["N", 0.6667, 0.6667, 0.2277], ["N", 0.8333, 1.0, 0.2277], ["N", 0.6667, 0.1667, 0.2277], ["N", 0.8333, 0.5, 0.2277], ["N", 0.0, 0.8333, 0.2277], ["N", 1.0, 0.3333, 0.2277], ["H", 0.3333, 1.0, 0.2487], ["H", 0.1667, 0.1667, 0.2487], ["H", 0.3333, 0.5, 0.2487], ["H", 0.5, 0.8333, 0.2487], ["H", 0.6667, 0.6667, 0.2487], ["H", 0.6667, 0.1667, 0.2487], ["H", 0.8333, 0.5, 0.2487], ["H", 0.0, 0.8333, 0.2487], ["H", 1.0, 0.3333, 0.2487], ["O", 0.0722, 0.02, 0.6735], ["Tb", 0.9983, 0.8211, 0.6458], ["Tb", 0.842, 0.885, 0.8727], ["Tb", 0.7395, 0.3141, 0.8162], ["La", 0.3017, 0.5721, 0.7662], ["La", 0.6078, 0.9886, 0.8861], ["O", 0.6739, 0.8486, 0.962], ["La", 0.0092, 0.5563, 0.7156], ["O", 0.7986, 0.6761, 0.9616], ["O", 0.6668, 0.8843, 0.6167], ["O", 0.8488, 0.0836, 0.8552], ["Tb", 0.4081, 0.5564, 0.7013], ["Tb", 0.2957, 0.7446, 0.9205], ["O", 0.9324, 0.4339, 0.8412], ["O", 0.4389, 0.9696, 0.9163], ["O", 0.01, 0.4766, 0.6174], ["O", 0.7471, 0.4614, 0.7246], ["O", 0.9264, 0.0476, 0.7218], ["O", 0.9927, 0.9992, 0.6188], ["O", 0.8924, 0.1694, 0.9671], ["Tb", 0.0541, 0.2733, 0.6964], ["O", 0.3345, 0.1242, 0.9595], ["O", 0.7653, 0.7919, 0.6642], ["O", 0.038, 0.4642, 0.6759], ["O", 0.2985, 0.1194, 0.8151], ["O", 0.5354, 0.5081, 0.6698], ["O", 0.2168, 0.9957, 0.7431], ["O", 0.3206, 0.1683, 0.8988], ["O", 0.4863, 0.4972, 0.773], ["O", 0.6818, 0.3043, 0.6151], ["La", 0.3997, 0.8881, 0.6503], ["O", 0.8375, 0.6674, 0.6194], ["O", 0.6927, 0.1042, 0.6669], ["La", 0.4101, 0.1005, 0.8532], ["O", 0.7079, 0.3232, 0.9605], ["O", 0.2472, 0.3696, 0.6715], ["La", 0.2759, 0.3633, 0.9009], ["O", 0.0973, 0.7895, 0.8149], ["O", 0.7846, 0.1456, 0.9127], ["O", 0.602, 0.2281, 0.8816], ["O", 0.9984, 0.9985, 0.9032], ["O", 0.8662, 0.7022, 0.865], ["O", 0.2925, 0.7542, 0.8704], ["Tb", 0.1707, 0.1864, 0.6417], ["Tb", 0.3505, 0.8953, 0.7299], ["Tb", 0.7354, 0.5937, 0.6899], ["O", 0.3406, 0.7022, 0.9608], ["O", 0.8485, 0.2071, 0.8018], ["Tb", 0.1961, 0.5034, 0.6425], ["O", 0.56, 0.3247, 0.831], ["O", 0.187, 0.8427, 0.6217], ["O", 0.0621, 0.4604, 0.7799], ["O", 0.9688, 0.7228, 0.6893], ["O", 0.912, 0.465, 0.9014], ["O", 0.6143, 0.8139, 0.8481], ["La", 0.0572, 0.6734, 0.8613], ["O", 0.1528, 0.3774, 0.8622], ["O", 0.8944, 0.3017, 0.721], ["Tb", 0.9081, 0.3329, 0.9416], ["O", 0.3024, 0.5388, 0.8152], ["Tb", 0.5639, 0.6755, 0.6394], ["Tb", 0.8561, 0.0049, 0.9369], ["O", 0.5217, 0.5011, 0.6137], ["Tb", 0.013, 0.636, 0.783], ["La", 0.9436, 0.1996, 0.7617], ["Tb", 0.0329, 0.9191, 0.7157], ["La", 0.6658, 0.475, 0.8702], ["Tb", 0.6884, 0.2335, 0.7069], ["O", 0.1248, 0.2234, 0.7915], ["O", 0.4551, 0.4711, 0.9606], ["Tb", 0.5474, 0.3574, 0.6393], ["O", 0.1786, 0.7014, 0.7487], ["O", 0.1961, 0.3522, 0.614], ["La", 0.3915, 0.3685, 0.8124], ["O", 0.0695, 0.3207, 0.9173], ["O", 0.583, 0.0397, 0.7295], ["Tb", 0.8934, 0.61, 0.9315], ["O", 0.9322, 0.7523, 0.7553], ["O", 0.454, 0.4673, 0.8596], ["O", 0.7897, 0.485, 0.7878], ["O", 0.208, 0.4324, 0.7259], ["Tb", 0.1634, 0.9966, 0.927], ["O", 0.0239, 0.9922, 0.9607], ["O", 0.6562, 0.5134, 0.9149], ["Tb", 0.8174, 0.9992, 0.6507], ["Tb", 0.7029, 0.5722, 0.758], ["Tb", 0.0766, 0.3644, 0.8196], ["Tb", 0.9394, 0.2941, 0.88], ["Tb", 0.847, 0.3303, 0.6462], ["O", 0.4047, 0.6862, 0.6679], ["Tb", 0.5845, 0.6543, 0.936], ["O", 0.7089, 0.3815, 0.6707], ["O", 0.7024, 0.8491, 0.9058], ["O", 0.6471, 0.6718, 0.7213], ["Tb", 0.4031, 0.638, 0.8569], ["O", 0.975, 0.2166, 0.6519], ["O", 0.3007, 0.888, 0.6872], ["La", 0.1285, 0.9918, 0.7876], ["O", 0.4, 0.6162, 0.9049], ["O", 0.7494, 0.9485, 0.7739], ["O", 0.5811, 0.0735, 0.831], ["O", 0.3528, 0.182, 0.6205], ["La", 0.5264, 0.2232, 0.9276], ["O", 0.1041, 0.7764, 0.9159], ["O", 0.4411, 0.7421, 0.7319], ["Tb", 0.7089, 0.9906, 0.818], ["O", 0.3613, 0.6824, 0.6166], ["O", 0.0017, 0.5389, 0.9618], ["Tb", 0.6707, 0.8879, 0.7335]]}, "structure_after_r2scan": {"lattice_angstrom": [[9.567, 5.524, 0.0], [-9.567, 5.524, 0.0], [0.0, 0.0, 48.443]], "sites_fractional": [["Ga", 0.9981, 0.4992, 0.5809], ["Ga", 0.1651, 0.8295, 0.5842], ["Ga", 0.9989, 0.9954, 0.5811], ["Ga", 0.1716, 0.3356, 0.578], ["Ga", 0.3322, 0.6649, 0.5799], ["Ga", 0.3336, 0.1679, 0.582], ["Ga", 0.502, 0.501, 0.5767], ["Ga", 0.6668, 0.838, 0.5802], ["Ga", 0.5003, 0.9989, 0.5718], ["Ga", 0.6691, 0.3334, 0.5786], ["Ga", 0.8321, 0.6643, 0.5822], ["Ga", 0.8385, 0.1676, 0.5716], ["N", 0.1654, 0.6667, 0.5672], ["N", 0.3321, 0.9994, 0.5677], ["N", 0.1663, 0.1629, 0.5667], ["N", 0.3357, 0.5027, 0.5646], ["N", 0.4994, 0.8321, 0.5651], ["N", 0.4997, 0.3294, 0.5657], ["N", 0.6708, 0.6734, 0.5662], ["N", 0.8353, 0.9991, 0.5657], ["N", 0.6691, 0.1652, 0.5645], ["N", 0.8335, 0.4996, 0.5661], ["N", 0.0023, 0.8317, 0.5675], ["N", 0.0029, 0.3352, 0.565], ["Ga", 0.1663, 0.6674, 0.5269], ["Ga", 0.3295, 0.9995, 0.526], ["Ga", 0.1664, 0.1656, 0.5265], ["Ga", 0.3338, 0.5008, 0.5252], ["Ga", 0.4997, 0.8306, 0.5249], ["Ga", 0.4991, 0.3322, 0.5258], ["Ga", 0.6686, 0.6679, 0.5262], ["Ga", 0.834, 0.9975, 0.5251], ["Ga", 0.667, 0.1682, 0.5238], ["Ga", 0.8342, 0.5014, 0.5263], ["Ga", 0.0003, 0.8323, 0.5272], ["Ga", 0.0028, 0.3364, 0.5248], ["N", 0.0, 0.5, 0.5124], ["N", 0.1667, 0.8333, 0.5124], ["N", 0.0, 0.0, 0.5124], ["N", 0.1667, 0.3333, 0.5124], ["N", 0.3333, 0.6667, 0.5124], ["N", 0.3333, 0.1667, 0.5124], ["N", 0.5, 0.5, 0.5124], ["N", 0.6667, 0.8333, 0.5124], ["N", 0.5, 0.0, 0.5124], ["N", 0.6667, 0.3333, 0.5124], ["N", 0.8333, 0.6667, 0.5124], ["N", 0.8333, 0.1667, 0.5124], ["Ga", 0.0, 0.5, 0.472], ["Ga", 0.1667, 0.8333, 0.472], ["Ga", 0.0, 0.0, 0.472], ["Ga", 0.1667, 0.3333, 0.472], ["Ga", 0.3333, 0.6667, 0.472], ["Ga", 0.3333, 0.1667, 0.472], ["Ga", 0.5, 0.5, 0.472], ["Ga", 0.6667, 0.8333, 0.472], ["Ga", 0.5, 0.0, 0.472], ["Ga", 0.6667, 0.3333, 0.472], ["Ga", 0.8333, 0.6667, 0.472], ["Ga", 0.8333, 0.1667, 0.472], ["N", 0.1667, 0.6667, 0.4587], ["N", 0.3333, 1.0, 0.4587], ["N", 0.1667, 0.1667, 0.4587], ["N", 0.3333, 0.5, 0.4587], ["N", 0.5, 0.8333, 0.4587], ["N", 0.5, 0.3333, 0.4587], ["N", 0.6667, 0.6667, 0.4587], ["N", 0.8333, 1.0, 0.4587], ["N", 0.6667, 0.1667, 0.4587], ["N", 0.8333, 0.5, 0.4587], ["N", 0.0, 0.8333, 0.4587], ["N", 1.0, 0.3333, 0.4587], ["Ga", 0.1667, 0.6667, 0.4184], ["Ga", 0.3333, 1.0, 0.4184], ["Ga", 0.1667, 0.1667, 0.4184], ["Ga", 0.3333, 0.5, 0.4184], ["Ga", 0.5, 0.8333, 0.4184], ["Ga", 0.5, 0.3333, 0.4184], ["Ga", 0.6667, 0.6667, 0.4184], ["Ga", 0.8333, 1.0, 0.4184], ["Ga", 0.6667, 0.1667, 0.4184], ["Ga", 0.8333, 0.5, 0.4184], ["Ga", 0.0, 0.8333, 0.4184], ["Ga", 1.0, 0.3333, 0.4184], ["N", 0.0, 0.5, 0.4051], ["N", 0.1667, 0.8333, 0.4051], ["N", 0.0, 0.0, 0.4051], ["N", 0.1667, 0.3333, 0.4051], ["N", 0.3333, 0.6667, 0.4051], ["N", 0.3333, 0.1667, 0.4051], ["N", 0.5, 0.5, 0.4051], ["N", 0.6667, 0.8333, 0.4051], ["N", 0.5, 0.0, 0.4051], ["N", 0.6667, 0.3333, 0.4051], ["N", 0.8333, 0.6667, 0.4051], ["N", 0.8333, 0.1667, 0.4051], ["Ga", 0.0, 0.5, 0.3647], ["Ga", 0.1667, 0.8333, 0.3647], ["Ga", 0.0, 0.0, 0.3647], ["Ga", 0.1667, 0.3333, 0.3647], ["Ga", 0.3333, 0.6667, 0.3647], ["Ga", 0.3333, 0.1667, 0.3647], ["Ga", 0.5, 0.5, 0.3647], ["Ga", 0.6667, 0.8333, 0.3647], ["Ga", 0.5, 0.0, 0.3647], ["Ga", 0.6667, 0.3333, 0.3647], ["Ga", 0.8333, 0.6667, 0.3647], ["Ga", 0.8333, 0.1667, 0.3647], ["N", 0.1667, 0.6667, 0.3515], ["N", 0.3333, 1.0, 0.3515], ["N", 0.1667, 0.1667, 0.3515], ["N", 0.3333, 0.5, 0.3515], ["N", 0.5, 0.8333, 0.3515], ["N", 0.5, 0.3333, 0.3515], ["N", 0.6667, 0.6667, 0.3515], ["N", 0.8333, 1.0, 0.3515], ["N", 0.6667, 0.1667, 0.3515], ["N", 0.8333, 0.5, 0.3515], ["N", 0.0, 0.8333, 0.3515], ["N", 1.0, 0.3333, 0.3515], ["H", 0.3333, 1.0, 0.3305], ["H", 0.1667, 0.1667, 0.3305], ["H", 0.3333, 0.5, 0.3305], ["H", 0.5, 0.8333, 0.3305], ["H", 0.6667, 0.6667, 0.3305], ["H", 0.6667, 0.1667, 0.3305], ["H", 0.8333, 0.5, 0.3305], ["H", 0.0, 0.8333, 0.3305], ["H", 1.0, 0.3333, 0.3305], ["Ga", 0.0063, 0.5119, 0.998], ["Ga", 0.1666, 0.8348, 0.0064], ["Ga", 0.0007, 0.0023, 0.9973], ["Ga", 0.1688, 0.3373, 0.0055], ["Ga", 0.338, 0.6712, 0.9964], ["Ga", 0.3345, 0.1681, 0.9963], ["Ga", 0.4959, 0.4951, 0.9981], ["Ga", 0.6706, 0.8335, 0.9989], ["Ga", 0.5032, 0.0003, 0.0063], ["Ga", 0.6717, 0.3384, 0.9982], ["Ga", 0.829, 0.6663, 0.9981], ["Ga", 0.8366, 0.1644, 0.0027], ["N", 0.1738, 0.6716, 0.0132], ["N", 0.3355, 0.0024, 0.0135], ["N", 0.1696, 0.1688, 0.0123], ["N", 0.3337, 0.5057, 0.0134], ["N", 0.5021, 0.8335, 0.0133], ["N", 0.5006, 0.3298, 0.0122], ["N", 0.6619, 0.663, 0.0131], ["N", 0.8367, 0.9973, 0.0142], ["N", 0.6688, 0.1691, 0.0136], ["N", 0.837, 0.5035, 0.0127], ["N", 0.0001, 0.8356, 0.0128], ["N", 0.003, 0.3413, 0.0137], ["Ga", 0.1678, 0.6651, 0.0536], ["Ga", 0.3338, 0.002, 0.0545], ["Ga", 0.1669, 0.1654, 0.0532], ["Ga", 0.3354, 0.5024, 0.0535], ["Ga", 0.5005, 0.8312, 0.0536], ["Ga", 0.5004, 0.3333, 0.0523], ["Ga", 0.6657, 0.6657, 0.0527], ["Ga", 0.8335, 0.9983, 0.0535], ["Ga", 0.6682, 0.1691, 0.0541], ["Ga", 0.8337, 0.5008, 0.0526], ["Ga", 0.9971, 0.8331, 0.0535], ["Ga", 0.0002, 0.3354, 0.0539], ["N", 0.0, 0.5, 0.0668], ["N", 0.1667, 0.8333, 0.0668], ["N", 0.0, 0.0, 0.0668], ["N", 0.1667, 0.3333, 0.0668], ["N", 0.3333, 0.6667, 0.0668], ["N", 0.3333, 0.1667, 0.0668], ["N", 0.5, 0.5, 0.0668], ["N", 0.6667, 0.8333, 0.0668], ["N", 0.5, 0.0, 0.0668], ["N", 0.6667, 0.3333, 0.0668], ["N", 0.8333, 0.6667, 0.0668], ["N", 0.8333, 0.1667, 0.0668], ["Ga", 0.0, 0.5, 0.1072], ["Ga", 0.1667, 0.8333, 0.1072], ["Ga", 0.0, 0.0, 0.1072], ["Ga", 0.1667, 0.3333, 0.1072], ["Ga", 0.3333, 0.6667, 0.1072], ["Ga", 0.3333, 0.1667, 0.1072], ["Ga", 0.5, 0.5, 0.1072], ["Ga", 0.6667, 0.8333, 0.1072], ["Ga", 0.5, 0.0, 0.1072], ["Ga", 0.6667, 0.3333, 0.1072], ["Ga", 0.8333, 0.6667, 0.1072], ["Ga", 0.8333, 0.1667, 0.1072], ["N", 0.1667, 0.6667, 0.1204], ["N", 0.3333, 1.0, 0.1204], ["N", 0.1667, 0.1667, 0.1204], ["N", 0.3333, 0.5, 0.1204], ["N", 0.5, 0.8333, 0.1204], ["N", 0.5, 0.3333, 0.1204], ["N", 0.6667, 0.6667, 0.1204], ["N", 0.8333, 1.0, 0.1204], ["N", 0.6667, 0.1667, 0.1204], ["N", 0.8333, 0.5, 0.1204], ["N", 0.0, 0.8333, 0.1204], ["N", 1.0, 0.3333, 0.1204], ["Ga", 0.1667, 0.6667, 0.1608], ["Ga", 0.3333, 1.0, 0.1608], ["Ga", 0.1667, 0.1667, 0.1608], ["Ga", 0.3333, 0.5, 0.1608], ["Ga", 0.5, 0.8333, 0.1608], ["Ga", 0.5, 0.3333, 0.1608], ["Ga", 0.6667, 0.6667, 0.1608], ["Ga", 0.8333, 1.0, 0.1608], ["Ga", 0.6667, 0.1667, 0.1608], ["Ga", 0.8333, 0.5, 0.1608], ["Ga", 0.0, 0.8333, 0.1608], ["Ga", 1.0, 0.3333, 0.1608], ["N", 0.0, 0.5, 0.1741], ["N", 0.1667, 0.8333, 0.1741], ["N", 0.0, 0.0, 0.1741], ["N", 0.1667, 0.3333, 0.1741], ["N", 0.3333, 0.6667, 0.1741], ["N", 0.3333, 0.1667, 0.1741], ["N", 0.5, 0.5, 0.1741], ["N", 0.6667, 0.8333, 0.1741], ["N", 0.5, 0.0, 0.1741], ["N", 0.6667, 0.3333, 0.1741], ["N", 0.8333, 0.6667, 0.1741], ["N", 0.8333, 0.1667, 0.1741], ["Ga", 0.0, 0.5, 0.2145], ["Ga", 0.1667, 0.8333, 0.2145], ["Ga", 0.0, 0.0, 0.2145], ["Ga", 0.1667, 0.3333, 0.2145], ["Ga", 0.3333, 0.6667, 0.2145], ["Ga", 0.3333, 0.1667, 0.2145], ["Ga", 0.5, 0.5, 0.2145], ["Ga", 0.6667, 0.8333, 0.2145], ["Ga", 0.5, 0.0, 0.2145], ["Ga", 0.6667, 0.3333, 0.2145], ["Ga", 0.8333, 0.6667, 0.2145], ["Ga", 0.8333, 0.1667, 0.2145], ["N", 0.1667, 0.6667, 0.2277], ["N", 0.3333, 1.0, 0.2277], ["N", 0.1667, 0.1667, 0.2277], ["N", 0.3333, 0.5, 0.2277], ["N", 0.5, 0.8333, 0.2277], ["N", 0.5, 0.3333, 0.2277], ["N", 0.6667, 0.6667, 0.2277], ["N", 0.8333, 1.0, 0.2277], ["N", 0.6667, 0.1667, 0.2277], ["N", 0.8333, 0.5, 0.2277], ["N", 0.0, 0.8333, 0.2277], ["N", 1.0, 0.3333, 0.2277], ["H", 0.3333, 1.0, 0.2487], ["H", 0.1667, 0.1667, 0.2487], ["H", 0.3333, 0.5, 0.2487], ["H", 0.5, 0.8333, 0.2487], ["H", 0.6667, 0.6667, 0.2487], ["H", 0.6667, 0.1667, 0.2487], ["H", 0.8333, 0.5, 0.2487], ["H", 0.0, 0.8333, 0.2487], ["H", 1.0, 0.3333, 0.2487], ["O", 0.0277, 0.013, 0.675], ["Tb", 0.9828, 0.8102, 0.6471], ["Tb", 0.8013, 0.8694, 0.8734], ["Tb", 0.6861, 0.2922, 0.8167], ["La", 0.252, 0.5517, 0.766], ["La", 0.5511, 0.9638, 0.8888], ["O", 0.6675, 0.8406, 0.962], ["La", 0.9745, 0.5285, 0.7163], ["O", 0.8181, 0.6755, 0.9618], ["O", 0.656, 0.8746, 0.617], ["O", 0.8096, 0.0651, 0.8554], ["Tb", 0.3758, 0.538, 0.7027], ["Tb", 0.2367, 0.7109, 0.9225], ["O", 0.8769, 0.4149, 0.8413], ["O", 0.3771, 0.94, 0.9177], ["O", 0.9926, 0.4666, 0.6175], ["O", 0.7027, 0.4346, 0.7257], ["O", 0.8831, 0.0242, 0.724], ["O", 0.9793, 0.9882, 0.619], ["O", 0.8656, 0.1698, 0.9668], ["Tb", 0.0215, 0.2477, 0.6967], ["O", 0.3199, 0.1162, 0.9605], ["O", 0.7429, 0.7718, 0.6644], ["O", 0.0124, 0.4504, 0.6759], ["O", 0.2306, 0.0931, 0.8193], ["O", 0.5056, 0.4906, 0.6699], ["O", 0.1727, 0.975, 0.7451], ["O", 0.2888, 0.1601, 0.8995], ["O", 0.4326, 0.474, 0.7716], ["O", 0.6635, 0.2936, 0.6149], ["La", 0.3889, 0.8841, 0.651], ["O", 0.8358, 0.6588, 0.6191], ["O", 0.6576, 0.0797, 0.6665], ["La", 0.3638, 0.088, 0.8552], ["O", 0.6887, 0.3291, 0.9609], ["O", 0.2196, 0.3543, 0.6727], ["La", 0.2166, 0.3336, 0.8983], ["O", 0.0354, 0.7657, 0.8162], ["O", 0.7235, 0.1357, 0.9141], ["O", 0.5702, 0.2333, 0.8808], ["O", 0.9662, 0.9772, 0.9032], ["O", 0.8241, 0.678, 0.8749], ["O", 0.248, 0.7362, 0.872], ["Tb", 0.1505, 0.1764, 0.6423], ["Tb", 0.3142, 0.8822, 0.7307], ["Tb", 0.7068, 0.5764, 0.6904], ["O", 0.3552, 0.6894, 0.9594], ["O", 0.7949, 0.185, 0.8026], ["Tb", 0.1752, 0.4941, 0.6435], ["O", 0.5007, 0.2999, 0.8296], ["O", 0.177, 0.8396, 0.6223], ["O", 0.0069, 0.4369, 0.7787], ["O", 0.9444, 0.7084, 0.6905], ["O", 0.8908, 0.4611, 0.9026], ["O", 0.5711, 0.7858, 0.8494], ["La", 0.0171, 0.6539, 0.8615], ["O", 0.0975, 0.373, 0.8629], ["O", 0.8529, 0.2749, 0.7189], ["Tb", 0.8818, 0.3382, 0.9418], ["O", 0.2488, 0.5181, 0.8149], ["Tb", 0.5391, 0.6643, 0.6405], ["Tb", 0.8374, 0.013, 0.9355], ["O", 0.5173, 0.5001, 0.6135], ["Tb", 0.9622, 0.617, 0.7828], ["La", 0.89, 0.1776, 0.7619], ["Tb", 0.9892, 0.8956, 0.7179], ["La", 0.6042, 0.4618, 0.868], ["Tb", 0.6466, 0.2113, 0.7065], ["O", 0.072, 0.2017, 0.7918], ["O", 0.4461, 0.4617, 0.9626], ["Tb", 0.5265, 0.3466, 0.6391], ["O", 0.1352, 0.6852, 0.7488], ["O", 0.1862, 0.3475, 0.6147], ["La", 0.3317, 0.3407, 0.8108], ["O", 0.0036, 0.2672, 0.916], ["O", 0.5482, 0.0235, 0.7322], ["Tb", 0.8422, 0.6149, 0.9223], ["O", 0.882, 0.733, 0.7557], ["O", 0.3873, 0.4362, 0.8584], ["O", 0.7397, 0.4692, 0.7894], ["O", 0.1633, 0.4149, 0.7258], ["Tb", 0.142, 0.9836, 0.9272], ["O", 0.0113, 0.0047, 0.9602], ["O", 0.5989, 0.4936, 0.9136], ["Tb", 0.8002, 0.9849, 0.6519], ["Tb", 0.6514, 0.5467, 0.7579], ["Tb", 0.0217, 0.343, 0.8197], ["Tb", 0.8759, 0.2728, 0.8798], ["Tb", 0.8262, 0.3186, 0.6464], ["O", 0.378, 0.6721, 0.6693], ["Tb", 0.5219, 0.6483, 0.9364], ["O", 0.6852, 0.3685, 0.6709], ["O", 0.6648, 0.8433, 0.9066], ["O", 0.6082, 0.6525, 0.721], ["Tb", 0.3495, 0.6169, 0.8562], ["O", 0.9522, 0.2074, 0.6506], ["O", 0.2917, 0.9026, 0.6872], ["La", 0.0725, 0.97, 0.7891], ["O", 0.345, 0.5902, 0.905], ["O", 0.7034, 0.9247, 0.7757], ["O", 0.5321, 0.0486, 0.8341], ["O", 0.3336, 0.1724, 0.6204], ["La", 0.5049, 0.2348, 0.928], ["O", 0.068, 0.7645, 0.9143], ["O", 0.3991, 0.7236, 0.7325], ["Tb", 0.6611, 0.9674, 0.8195], ["O", 0.3484, 0.6756, 0.6171], ["O", 0.0304, 0.5396, 0.9608], ["Tb", 0.6308, 0.8675, 0.7345]]}, "definitions": "The barrier for holes is the channel's valence edge less the insulator's, and that for electrons is the insulator's conduction edge less the channel's. By our own rule, the glass's valence edge passes over one filled level for every 20 anions, which in oxides usually puts it 0.2 to 0.7 eV under the highest, and with nitrogen can put it further. Its conduction edge passes over up to as many empty levels that are spread over fewer than ten atoms.", "run_times": ["r²SCAN and HSE06 on the channel's crystal in our DFT code (4 atoms): 11 s on 16 vCPUs (Intel Xeon).", "melt, quench and vibrations of the glass with PET-MAD, 6 runs (100 atoms): 1,572 to 2,591 s each on 4 vCPUs (AMD EPYC).", "r²SCAN relaxation of the glass in our DFT code, 6 runs (100 atoms): 212 to 774 s each on 16 vCPUs (AMD EPYC, Intel Xeon).", "levels of the glass in our DFT code, once with HSE06 and twice with dielectric-dependent PBE0, 6 runs (100 atoms): 297 to 565 s each on 16 vCPUs (AMD EPYC, Intel Xeon).", "melt and quench of the insulator on the channel with PET-MAD, 10 runs (277 atoms): 703 to 4,373 s each on 16 vCPUs (AMD EPYC, Intel Xeon).", "r²SCAN relaxation of the stack in our DFT code, 10 runs (367 atoms): 585 to 1,460 s each on 16 vCPUs (AMD EPYC, Intel Xeon)."]}